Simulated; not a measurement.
{"formula": "CsZnAlF6", "space_group": "Imma", "property": "electric field gradients and quadrupole couplings", "method": {"name": "r²SCAN", "program": "dft", "known_error": "In our tests on 74 crystals, 83 quadrupole couplings of various elements lay typically 10% from the measured ones, and within 25% four times in five, though small ones can be far off."}, "notes": ["The gradients are for atoms at rest. Vzz is the tensor's principal value of largest size. A coupling is the size of eQVzz/h, for the isotope's tabulated quadrupole moment Q (Stone, IAEA, INDC(NDS)-0833, 2021). A site's number counts its element's sites in the structure's order.", "The remaining notes are on the crystal's structure and ground state.", "The gap of a halide in r²SCAN is typically 25 to 35% too narrow, by our tests."], "structure": {"cell": {"a": 7.079, "b": 7.234, "c": 10.142}, "sites": [["Cs", "4e", 0, 0.25, 0.6202], ["Zn", "4a", 0, 0, 0], ["Al", "4c", 0.25, 0.25, 0.25], ["F", "4e", 0, 0.25, 0.2955], ["F", "4e", 0, 0.25, 0.9201], ["F", "16j", 0.2102, 0.0738, 0.1287]], "relaxed_in": "r²SCAN", "starting_structure": "a calculated one from the Alexandria database"}, "values": {"sites": {"Cs": {"Vzz_1e21_V_per_m2": -0.84, "asymmetry": 0.37, "isotope": "133Cs", "quadrupole_coupling_size_MHz": 0.069, "highest_NQR_line_MHz": 0.015}, "Zn": {"Vzz_1e21_V_per_m2": -3.49, "asymmetry": 0.19, "isotope": "67Zn", "quadrupole_coupling_size_MHz": 10.3, "highest_NQR_line_MHz": 3.06}, "Al": {"Vzz_1e21_V_per_m2": 1.43, "asymmetry": 0.03, "Vzz_axis": "towards a neighbouring F", "isotope": "27Al", "quadrupole_coupling_size_MHz": 5.05, "highest_NQR_line_MHz": 1.52}, "F1": {"Vzz_1e21_V_per_m2": 10.2, "asymmetry": 0.17}, "F2": {"Vzz_1e21_V_per_m2": 8.07, "asymmetry": 0.42}, "F3": {"Vzz_1e21_V_per_m2": 8.14, "asymmetry": 0.36}}}, "ground_state": {"method": "r²SCAN", "program": "dft", "energy_above_hull_meV_per_atom": 0, "magnetic_order": "none"}, "notes_on_the_results": {"notes": ["Among the atoms of Al, Vzz lies along 2 different directions.", "By Löwdin's projections, Al's p orbital along the axis of Vzz holds 0.37 electrons, and the two across it 0.37 each on average. These counts move charge from anions to cations, so they compare only between sites with like neighbours, and to about 0.03 electron. In our tests an imbalance of under 0.2 electron followed the gradient poorly."]}, "run_times": {"this_property": ["r²SCAN single point with electric field gradients (18 atoms, 144 k-points): 10 s on 4 vCPUs (AMD EPYC).", "r²SCAN single point (18 atoms, 144 k-points): 43 s on 4 vCPUs (Intel Xeon).", "Together these used 3.5 vCPU-minutes."]}}